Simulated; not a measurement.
{"formula": "TlCaHgBr5", "space_group": "C2/c", "property": "relaxed structure and formation energy", "method": {"name": "r²SCAN+rVV10", "program": "our DFT code"}, "notes": ["A learned potential took the relaxation's first steps, and DFT finished it. No distortion of lower symmetry was looked for, except any that an order of spins or orbitals brings, so the crystal may be unstable against one.", "The values with spin–orbit coupling rest on a further run, with no atom moved. All the others leave it out. In our tests on six compounds, our DFT code and VASP differed by 0.01 eV per atom on average in the coupling's effect on the formation energy.", "The hull is built from a list of measured and predicted phases of these elements, in the same method. Most of those were relaxed by a learned potential and then loosely by DFT, which in a few left the potential's cell as it was.", "Without spin–orbit coupling, which lowers free atoms of Tl, Pb, Bi and Po, the cohesive energy is too high.", "A label such as Br1 counts that element's sites, in the structure's order.", "The formation energy is relative to hcp Tl, fcc Ca, solid Hg and solid Br₂.", "Our list of phases has no other structure of this formula, so none was compared.", "Without spin–orbit coupling, the gap in r²SCAN+rVV10 of a halide of Tl or Pb is typically about 10% too narrow."], "values": {"formation_energy_eV_per_atom": -1.267, "energy_above_hull_meV_per_atom": 52, "cohesive_energy_eV_per_atom": 2.86, "band_gap_eV": 2.87, "gap_is_direct": true, "least_direct_gap_eV": 2.87, "density_g_per_cm3": 5.13, "volume_Å3_per_atom": 34.15, "magnetic_order": "none", "formation_energy_with_spin_orbit_eV_per_atom": -1.242, "band_gap_with_spin_orbit_eV": 2.83, "least_direct_gap_with_spin_orbit_eV": 2.83, "dimensions_of_bonding": 3, "is_polar": false, "nearest_neighbours_Å": {"Hg–Br": 2.64, "Ca–Br": 2.79, "Tl–Br": 3.2}, "neighbours": {"Tl": "7 Br at 3.20 to 3.82 Å [2 more Br at 4.01 Å]", "Ca": "6 Br (2 at 2.79, 2 at 2.91 and 2 at 2.93 Å) [CaBr₆ octahedron, angles 81 to 99°]", "Hg": "4 Br (2 at 2.64 and 2 at 2.65 Å) [HgBr₄ tetrahedron, angles 96 to 118°]", "Br1": "2 Ca at 2.79 Å (133° apart) and 1 Tl at 3.20 Å", "Br2": "1 Hg at 2.64 Å, 1 Ca at 2.91 Å and 2 Tl at 3.27 and 3.82 Å", "Br3": "1 Hg at 2.65 Å, 1 Ca at 2.93 Å and 1 Tl at 3.49 Å"}, "lowest_mixture_of_other_formulas": [{"formula": "TlCaBr3", "space_group": "Cmcm", "share_of_atoms": 0.625, "formation_energy_eV_per_atom": -1.785, "structure_is_from": "the Materials Project"}, {"formula": "HgBr2", "space_group": "Cmc2_1", "share_of_atoms": 0.375, "formation_energy_eV_per_atom": -0.542, "structure_is_from": "the Materials Project"}], "energy_above_that_mixture_meV_per_atom": 52}, "structure": {"cell": {"a": 9.318, "b": 12.342, "c": 10.228, "beta": 111.72}, "sites": [["Tl", "4e", 0, 0.3496, 0.25], ["Ca", "4a", 0, 0, 0], ["Hg", "4e", 0, 0.6749, 0.25], ["Br", "4e", 0, 0.0905, 0.25], ["Br", "8f", 0.1323, 0.2099, 0.6088], ["Br", "8f", 0.1859, 0.4358, 0.9689]], "relaxed_in": "r²SCAN+rVV10", "before_relaxation": {"source": "a calculated one from the Alexandria database", "space_group": "C2/c", "cell": {"a": 9.616, "b": 12.814, "c": 10.597, "beta": 113.51}, "sites": [["Tl", "4e", 0, 0.3358, 0.25], ["Ca", "4a", 0, 0, 0], ["Hg", "4e", 0, 0.6792, 0.25], ["Br", "4e", 0, 0.0813, 0.25], ["Br", "8f", 0.121, 0.2096, 0.6055], ["Br", "8f", 0.1838, 0.447, 0.9495]]}}, "notes_on_the_results": {"notes": ["Through its 7 Br, Tl shares edges with 2 Tl, 4 Ca and 1 Hg, and corners with 4 Hg. Through its 6 Br, Ca shares edges with 4 Tl, and corners with 2 Ca (Ca–Br–Ca 133°) and 4 Hg. Through its 4 Br, Hg shares an edge with 1 Tl, and corners with 4 Tl and 4 Ca.", "No moments survive from a start with parallel spins.", "The band gap is direct, at Γ."], "on_the_method": {"known_error": "On compounds with a large volume per atom in our tests, it missed measured formation enthalpies by 0.06 eV per atom and volumes by 1.7% on average. Its competing phases and elements may have used any of our builds. Put on one zero, their energies agreed within 0.13 meV per atom in nine of ten, but about one magnetic run in fifty ended in another state."}}, "run_times": {"relaxation_and_ground_state": ["The learned potential PET-MAD, first guess at the structure, which DFT may not use (16 atoms): 20 s on 4 vCPUs (Intel Xeon).", "Our DFT code, r²SCAN+rVV10 single point (16 atoms, 18 k-points, spin-polarised): 10 s on 16 vCPUs (Intel Xeon).", "Our DFT code, r²SCAN+rVV10 single point (16 atoms, 12 k-points): 8 s on 4 vCPUs (Intel Xeon).", "Our DFT code, r²SCAN+rVV10 relaxation, 2 runs (16 atoms): 10 s (84 k-points, 2 steps) and 12 s (18 k-points, 8 steps) on 16 vCPUs (Intel Xeon).", "Our DFT code, r²SCAN+rVV10 single point with band energies, 2 runs (16 atoms, 3×3×3 k-mesh): 12 s (bands at 51 k-points) and 12 s (bands at 15 k-points) on 16 vCPUs (Intel Xeon).", "Our DFT code, r²SCAN+rVV10+SOC single point with band energies (16 atoms, 12 k-points, bands at 11 k-points): 12 s on 16 vCPUs (AMD EPYC).", "Together these used 20 vCPU-minutes."]}}